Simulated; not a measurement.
{"formula": "Ca4SiN4", "space_group": "P2_1/c", "property": "dielectric response", "method": {"name": "r²SCAN perturbation theory, at 0 K", "program": "dft", "known_error": "In our tests against measurements, in r²SCAN, electronic permittivities of main-group and closed-shell compounds were typically 4% too high (65 crystals), and static ones under 20 were 4% off (85, mostly measured at room temperature)."}, "notes": ["The indices and the reflectance, at normal incidence, hold well below the gap and above the vibrations, and the polarisability is by Clausius and Mossotti's relation. A single permittivity is a mean over directions, and the single index and the reflectance follow from the mean electronic permittivity. The principal indices are listed lowest first, and the birefringence is their spread.", "Tensors have x along a and y in the plane of a and b, and a Born tensor is that of the atom at its site's listed position, with a row for each direction of the field. An element's sites are numbered in the structure's order.", "The listed frequencies are harmonic, at Γ and transverse, with each degenerate set given once. Stability away from Γ wasn't calculated.", "The remaining notes are on the crystal's structure and ground state.", "The gap in r²SCAN is typically 20 to 30% too narrow, by our tests."], "caution": "Some of these results are doubtful; see the notes after them.", "values": {"static_permittivity": 15.0, "electronic_permittivity": 5.24, "ionic_permittivity": 9.79, "refractive_index": 2.29, "principal_refractive_indices": [2.257, 2.28, 2.329], "birefringence": 0.072, "reflectance_below_the_gap": 0.154, "electronic_polarisability_Å3_per_formula_unit": 18.7, "static_permittivity_tensor": [[16.6, 0, -1.7], [0, 13.2, 0], [-1.7, 0, 15.3]], "electronic_permittivity_tensor": [[5.11, 0, -0.06], [0, 5.2, 0], [-0.06, 0, 5.41]], "born_charges_e": [{"site": "Ca1", "mean": 2.13, "tensor": [[2.09, -0.25, -0.1], [-0.26, 2.31, -0.07], [-0.02, -0.03, 1.99]]}, {"site": "Ca2", "mean": 2.38, "tensor": [[2.29, -0.42, -0.03], [-0.43, 2.31, 0.13], [0.11, 0.18, 2.55]]}, {"site": "Ca3", "mean": 2.23, "tensor": [[2.11, -0.22, -0.15], [-0.12, 1.94, -0.44], [-0.24, -0.33, 2.63]]}, {"site": "Ca4", "mean": 2.14, "tensor": [[2.3, -0.02, 0.43], [0, 2.4, 0.14], [0.26, 0.1, 1.73]]}, {"site": "Si", "mean": 2.7, "tensor": [[2.51, -0.12, -0.24], [-0.26, 2.62, -0.15], [0.03, -0.05, 2.95]]}, {"site": "N1", "mean": -2.93, "tensor": [[-3.22, 0.39, 0.5], [0.31, -2.78, -0.03], [0.3, -0.04, -2.79]]}, {"site": "N2", "mean": -2.85, "tensor": [[-2.46, -0.04, -0.19], [0.03, -2.95, 0.46], [-0.21, 0.55, -3.14]]}, {"site": "N3", "mean": -2.92, "tensor": [[-2.71, 0.3, 0.01], [0.17, -3.31, -0.36], [0.18, -0.33, -2.75]]}, {"site": "N4", "mean": -2.88, "tensor": [[-2.91, 0.39, -0.23], [0.43, -2.55, 0.28], [-0.4, 0.29, -3.18]]}], "infrared_active_frequencies_cm-1": [88, 92, 119, 124, 147, 155, 158, 162, 179, 185, 187, 194, 216, 223, 228, 247, 256, 267, 272, 274, 276, 283, 290, 293, 297, 308, 329, 329, 343, 356, 357, 368, 376, 399, 448, 478, 487, 510, 528, 533, 548, 549, 566, 621, 654, 688, 689, 724, 743, 750, 769], "permittivity_that_each_adds": [0.44, 0.06, 0.0, 0.18, 0.17, 0.0, 0.04, 0.9, 0.09, 0.06, 0.51, 0.26, 0.36, 0.08, 0.04, 0.01, 0.06, 0.44, 0.28, 0.82, 0.1, 0.11, 0.0, 0.53, 0.13, 0.64, 0.51, 0.76, 0.01, 0.28, 0.22, 0.01, 0.02, 0.01, 0.01, 0.02, 0.08, 0.03, 0.07, 0.01, 0.31, 0.2, 0.04, 0.31, 0.02, 0.19, 0.04, 0.17, 0.05, 0.09, 0.02], "other_optical_frequencies_cm-1": [109, 116, 127, 138, 149, 151, 168, 172, 180, 187, 192, 202, 205, 223, 229, 230, 250, 251, 255, 259, 265, 268, 272, 282, 287, 296, 308, 311, 318, 324, 340, 343, 367, 369, 373, 374, 411, 423, 483, 491, 511, 540, 549, 555, 556, 561, 624, 642, 693, 706, 729, 740, 761, 776], "highest_polar_longitudinal_frequency_cm-1": 808}, "structure": {"cell": {"a": 9.138, "b": 5.958, "c": 10.952, "beta": 116.29}, "sites": [["Ca", "4e", 0.0459, 0.0805, 0.3787], ["Ca", "4e", 0.149, 0.0776, 0.154], ["Ca", "4e", 0.3548, 0.6514, 0.2317], ["Ca", "4e", 0.4194, 0.244, 0.4563], ["Si", "4e", 0.233, 0.6464, 0.4516], ["N", "4e", 0.0941, 0.7458, 0.5114], ["N", "4e", 0.1626, 0.0684, 0.8256], ["N", "4e", 0.3001, 0.621, 0.8885], ["N", "4e", 0.3984, 0.5306, 0.6047]], "relaxed_in": "r²SCAN", "starting_structure": "a measured one from the Crystallography Open Database"}, "ground_state": {"method": "r²SCAN", "program": "dft", "energy_above_hull_meV_per_atom": 0, "magnetic_order": "none"}, "notes_on_the_results": {"notes": ["The k-mesh may be coarse for the vibrations. It wasn't refined further, since a small error in their forces would change the static permittivity by under 4%.", "Of the 9.79 that the ions add to the mean permittivity, 0.90 comes from the vibration at 162 cm⁻¹ (kinetic energy 70% Ca and 28% N) and 0.82 from that at 274 cm⁻¹ (60% Ca and 38% N). The lowest vibration that adds 0.1 or more is at 88 cm⁻¹ (64% Ca, 23% N and 13% Si), and adds 0.44. The polar vibrations' mean frequency, weighted by what each adds and taken over inverse squares, is 213 cm⁻¹.", "The lowest optical vibration's kinetic energy is 64% Ca, 23% N and 13% Si, and the highest one's 61% N and 38% Si.", "The structure's symmetry forbids piezoelectricity.", "The remaining notes are on the crystal's structure and ground state.", "Learned potentials relaxed some other structures of this formula and put them higher, and DFT didn't calculate them, so one may still be lower."]}, "run_times": {"this_property": ["r²SCAN DFPT Γ-point phonons, permittivity and Born charges with their ground state (36 atoms, 36 k-points, further k-points of its own for the field's response): 1.9 min on 16 vCPUs (AMD EPYC)."]}}